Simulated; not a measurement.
{"formula": "LuCu4Al", "space_group": "Cmmm", "property": "electric field gradients and quadrupole couplings", "method": {"name": "r²SCAN", "program": "dft", "known_error": "In our tests on 74 crystals, 83 quadrupole couplings of various elements lay typically 10% from the measured ones, and within 25% four times in five, though small ones can be far off."}, "notes": ["The gradients are for atoms at rest. Vzz is the tensor's principal value of largest size. A coupling is the size of eQVzz/h, for the isotope's tabulated quadrupole moment Q (Stone, IAEA, INDC(NDS)-0833, 2021). A site's number counts its element's sites in the structure's order.", "Spin–orbit coupling is left out, which can move the gradients at and beside Lu. In our tests it moved some heavy elements' by next to nothing, and Bi's in Bi₂Se₃ by over half."], "caution": "Some of these results are doubtful; see the notes after them.", "structure": {"cell": {"a": 5.009, "b": 8.556, "c": 4.096}, "sites": [["Lu", "2a", 0, 0, 0], ["Cu", "4f", 0.25, 0.25, 0.5], ["Cu", "4i", 0, 0.3325, 0], ["Al", "2c", 0.5, 0, 0.5]], "relaxed_in": "r²SCAN", "starting_structure": "a calculated one, made by putting other elements into a structure from the Materials Project or the Crystallography Open Database and relaxing it with the learned potential PET-OMat"}, "values": {"sites": {"Lu": {"Vzz_1e21_V_per_m2": 12.3, "asymmetry": 0.18, "isotope": "175Lu", "quadrupole_coupling_size_MHz": 1035, "highest_NQR_line_MHz": 221}, "Cu1": {"Vzz_1e21_V_per_m2": 4.05, "asymmetry": 0.39, "Vzz_axis": "at 50° to its shortest bond (to Al)", "isotope": "63Cu", "quadrupole_coupling_size_MHz": 21.6, "highest_NQR_line_MHz": 11.1}, "Cu2": {"Vzz_1e21_V_per_m2": -2.65, "asymmetry": 0.71, "Vzz_axis": "along c", "isotope": "63Cu", "quadrupole_coupling_size_MHz": 14.1, "highest_NQR_line_MHz": 7.63}, "Al": {"Vzz_1e21_V_per_m2": 1.23, "asymmetry": 0.35, "isotope": "27Al", "quadrupole_coupling_size_MHz": 4.35, "highest_NQR_line_MHz": 1.27}}}, "ground_state": {"method": "r²SCAN", "program": "dft", "energy_above_hull_meV_per_atom": 0, "magnetic_order": "none"}, "notes_on_the_results": {"notes": ["By Löwdin's projections, Cu1's d orbitals hold 9.74 electrons, and dxy + dx²−y² − (dxz + dyz)/2 − dz² is 0.00, with z along the axis of Vzz; Cu2's d orbitals hold 9.71 electrons, and dxy + dx²−y² − (dxz + dyz)/2 − dz² is +0.01, with z along the axis of Vzz. These counts move charge from anions to cations, so they compare only between sites with like neighbours, and to about 0.03 electron. A positive imbalance makes Vzz more positive, but uneven p orbitals, which aren't counted, often outweigh it.", "At Lu and Al, a coarser mesh of k-points may change the gradient by up to a quarter, or by 0.04 × 10²¹ V/m² where it is small."]}, "run_times": {"this_property": ["r²SCAN single point with electric field gradients (6 atoms, 4,608 k-points): 22 s on 16 vCPUs (AMD EPYC).", "r²SCAN single point with electric field gradients (6 atoms, 2,048 k-points): 68 s on 4 vCPUs (Intel Xeon).", "r²SCAN single point (6 atoms, 1,000 k-points): 51 s on 4 vCPUs (Intel Xeon).", "Together these used 14 vCPU-minutes."]}}